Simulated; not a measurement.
{"formula": "RbUF5", "space_group": "P2_1/c", "property": "refractive index and optical absorption", "method": {"name": "r²SCAN+U by independent particles, moved to HSE06's gap, without excitons, local fields, phonons or spin–orbit coupling", "program": "dft", "known_error": "We have no test on magnets, and in our tests on 54 other crystals with direct gaps over 1.2 eV, it missed the refractive index measured below the gap by 3% on average."}, "notes": ["In a magnet one shift for all transitions is crude, and those within an ion's own shell, which colour many such crystals, are missing. With uranium, spin–orbit coupling could lower the edge by anything from almost nothing to about 1.2 eV, and no value from this spectrum is corrected for that. If p, d or f levels of uranium form a band edge, spin–orbit coupling mixes them, which can brighten a weak or forbidden transition, though not one that parity forbids, and can shrink the spread between polarisations. r²SCAN+U misplaces the f levels of uranium, so the transitions from or to them are unreliable.", "Spin–orbit coupling, which is left out, splits a partly filled f shell, and may change the gap and this spectrum markedly.", "The onsets share the error of HSE06's gap. We have no test on such magnets, and in our tests on four magnetic dioxides of actinides HSE06 missed the measured gap by 0.3 eV on average.", "Coordinates of k are in the reciprocal axes of the conventional cell.", "The remaining notes are on the crystal's structure and ground state.", "The ground state's moments on uranium are the spins alone, without the orbital moments that spin–orbit coupling brings. The real moments on uranium, and their order, may be quite different, or they may vanish.", "In our tests on UO₂, CeO₂ and CeF₃, the gap in r²SCAN+U was about 1 to 3 eV too narrow (against the measured gaps in Chen and Kaltsoyannis, J. Phys. Chem. C 126, 11426, 2022; Lukens et al., Chemical Science, 2023; and Itoh et al., Journal of Luminescence, 2009).", "With spin–orbit coupling a gap in r²SCAN+U is usually too narrow, so it needn't be nearer the real one than the gap without.", "r²SCAN+U can choose the wrong magnetic order, or give one to a crystal that really has none."], "caution": "The crystal's structure or ground state is in some doubt; see the notes after the results.", "structure": {"cell": {"a": 8.174, "b": 13.83, "c": 8.259, "beta": 100.62}, "sites": [["Rb", "4e", 0.2136, 0.0174, 0.3009], ["Rb", "4e", 0.285, 0.0123, 0.7788], ["U", "4e", 0.0634, 0.7496, 0.5606], ["U", "4e", 0.4948, 0.7498, 0.4253], ["F", "4e", 0.0486, 0.5944, 1.0312], ["F", "4e", 0.0285, 0.1078, 0.8956], ["F", "4e", 0.0264, 0.1933, 0.2072], ["F", "4e", 0.2164, 0.6907, 0.8317], ["F", "4e", 0.2191, 0.2216, 0.5074], ["F", "4e", 0.2827, 0.6496, 0.5015], ["F", "4e", 0.3432, 0.6863, 0.1588], ["F", "4e", 0.4054, 0.2046, 0.8052], ["F", "4e", 0.4173, 0.1038, 0.1023], ["F", "4e", 0.4842, 0.0944, 0.5554]], "relaxed_in": "r²SCAN+U (U = 1 eV on uranium)", "starting_structure": "a measured one from the Crystallography Open Database"}, "values": {"refractive_index_at_long_wavelengths": 1.55, "electronic_permittivity": 2.41, "refractive_index_at_589_nm": 1.57, "refractive_index_at_589_nm_by_polarisation": {"nearly perpendicular to the ab plane": 1.55, "at 6° from a": 1.56, "along b": 1.59}, "birefringence_at_long_wavelengths": 0.038, "birefringence_at_589_nm": 0.038, "abbe_number": 63, "onset_of_direct_absorption_at_1_per_μm_eV": 3.89, "onset_above_band_gap_eV": 0.44, "onset_of_direct_absorption_at_10_per_μm_eV": 7.27, "direct_absorption_at_589_nm_per_μm": 0, "efficiency_of_an_ideal_solar_cell_0.5_μm_thick_by_direct_absorption_percent": 0.5}, "measured": ["Measured on RbUF5 (phase not stated): refractive index 1.527 (greatest principal value).", "Measured on RbUF5 (phase not stated): refractive index 1.512 (least principal value)."], "ground_state": {"method": "r²SCAN+U", "program": "dft", "energy_above_hull_meV_per_atom": 0, "magnetic_order": "ferromagnetic", "kind_of_order_is_decided_in_this_method": false}, "notes_on_the_results": {"notes": ["Every transition is moved up by 1.60 eV, which makes the least direct gap 3.46 eV, as in HSE06. That is also its band gap.", "The transition across r²SCAN+U's least direct gap, at the zone-boundary point k = (0.5, 0, 0), is forbidden or nearly so: its Kane energy 2|p|²/m is under 0.01 eV. No transition at that point up to 3.0 eV higher has a mean Kane energy of 1 eV.", "Direct absorption that is under 1 per μm, but can still matter in a thick piece, begins at the least direct gap of 3.46 eV.", "Some polarisation reaches 1 per μm at 3.67 eV, and each has done so by 6.87 eV. But they don't all reach it at once until 7.03 eV.", "Up to 10 eV, the mean ε₂, smoothed by 0.1 eV, has a peak of 1.6 at 8.5 eV.", "The remaining notes are on the crystal's structure and ground state.", "The magnetic order is undecided, since the lowest states are too close to rank with confidence.", "The ground state's band edges weren't searched for again with spin–orbit coupling, so its gap with that may be too wide."]}, "run_times": {"this_property": ["HSE06 single point with band energies, 2 runs (56 atoms, 6 k-points, bands at 6 k-points, spin-polarised): 21 to 24 min each on 32 vCPUs.", "PBEsol+U single point, 2 runs (56 atoms, 4 k-points, spin-polarised): 71 s to 3.4 min each on 4 vCPUs (AMD EPYC).", "PBEsol+U search for the lowest filling of the orbitals (56 atoms, 4 k-points, spin-polarised, light settings): 5.7 min on 16 vCPUs (AMD EPYC).", "r²SCAN+U single point with independent-particle optics (56 atoms, 48 k-points, 282 empty bands, k·p interpolation between the k-points, spin-polarised): 39 min on 32 vCPUs (AMD EPYC).", "r²SCAN+U single point with independent-particle optics (56 atoms, 48 k-points, 1 k-point for the optics, 179 empty bands, spin-polarised): 12 min on 16 vCPUs (AMD EPYC).", "Together these used 49 vCPU-hours."]}}